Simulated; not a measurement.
{"formula": "KPb2ScCl8", "space_group": "P2/m", "property": "band gap", "method": {"name": "HSE06, without phonons or spin–orbit coupling, but for the values that name the coupling", "program": "dft", "known_error": "In our tests on ten halides of Tl or Pb, HSE06 without spin–orbit coupling missed the measured gap by 0.3 eV on average, either way."}, "notes": ["The change that spin–orbit coupling makes to the gap is from HSE06 made self-consistent with it.", "If this is a halide perovskite, its gap with the coupling is far too narrow: in our tests by 0.5 eV with germanium, and in static cubic cells by 1.1 to 2.1 with tin and 1.5 with lead.", "Coordinates of k are in the reciprocal axes of the conventional cell."], "values": {"band_gap_eV": 4.21, "gap_type": "indirect", "valence_top_at": "zone-boundary point k = (0.5, 0, 0)", "conduction_bottom_at": "zone-boundary point k = (0.5, 0.5, −0.5)", "least_direct_gap_eV": 4.33, "least_direct_gap_at": "zone-boundary point k = (0.5, 0, 0)", "band_gap_with_spin_orbit_eV": 3.76, "gap_type_with_spin_orbit": "direct, or nearly so", "least_direct_gap_with_spin_orbit_eV": 3.76}, "structure": {"cell": {"a": 6.307, "b": 8.572, "c": 6.591, "beta": 90.87}, "sites": [["K", "1a", 0, 0, 0], ["Pb", "2l", 0.5, 0.2553, 0.5], ["Sc", "1b", 0, 0.5, 0], ["Cl", "2m", 0.2597, 0, 0.6249], ["Cl", "2n", 0.215, 0.5, 0.6816], ["Cl", "4o", 0.2368, 0.2922, 0.1397]], "relaxed_in": "r²SCAN+rVV10", "starting_structure": "a calculated one from the Alexandria database"}, "ground_state": {"method": "r²SCAN+rVV10", "program": "dft", "energy_above_hull_meV_per_atom": 64, "band_gap_eV": 3.36, "band_gap_with_spin_orbit_eV": 3.11, "magnetic_order": "none"}, "run_times": {"this_property": ["HSE06 single point with band energies, 2 runs (12 atoms): 14 s (16 k-points, bands at 7 k-points) and 16 s (12 k-points, bands at 2 k-points) on 16 vCPUs (Intel Xeon).", "HSE06+SOC single point with band energies (12 atoms, 12 k-points, bands at 2 k-points): 47 s on 16 vCPUs (AMD EPYC).", "Together these used 21 vCPU-minutes."]}}